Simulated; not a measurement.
{"formula": "Ba2MnF6", "space_group": "I4/mmm", "property": "magnetic ground state among collinear orders", "method": {"name": "r²SCAN+U (U = 1.7 eV on Mn)", "program": "dft", "known_error": "On oxides and halides with a U in our tests, it told rightly whether a magnet has a net moment or is an antiferromagnet in 158 of 184, missed measured ordered moments by 0.3 μB on average, and gave an order to 10 of 11 that really have none. Its competing phases and elements may have used any of our builds. Put on one zero, their energies agreed within 0.13 meV per atom in nine of ten, but about one magnetic run in fifty ended in another state."}, "notes": ["The moments are spins alone, and a site's is that within a sphere whose radius is about 0.4 of its atom's shortest bond.", "A label such as F3 counts that element's sites, in the structure's order.", "In our tests on five chlorides and bromides, the gap in r²SCAN with a U was up to 1.5 eV too narrow. We have tested no fluoride, whose gap may be several eV too narrow."], "caution": "Some of these results are doubtful; see the notes after them.", "values": {"magnetic_order": "antiferromagnetic", "kind_of_order_is_decided_in_this_method": true, "net_moment_μB_per_formula_unit": 0.0, "site_moments_μB": {"Mn": [4.17, -4.17], "F3": [0.04, -0.04]}, "list_of_orders": [{"order": "the ground state's order (spins opposed in all of the Mn–Mn pairs at 4.20 Å and half at 8.60 Å)", "energy_meV_per_magnetic_atom": -27}, {"order": "spins opposed in half of the Mn–Mn pairs at 4.20 Å and half at 8.60 Å", "energy_meV_per_magnetic_atom": -13.8}, {"order": "spins opposed in none of the Mn–Mn pairs at 4.20 Å and all at 8.60 Å", "energy_meV_per_magnetic_atom": 0.0}, {"order": "parallel spins", "energy_meV_per_magnetic_atom": 0}]}, "structure": {"cell": {"a": 4.195, "c": 16.146}, "sites": [["Ba", "4e", 0, 0, 0.3456], ["Mn", "2a", 0, 0, 0], ["F", "4c", 0, 0.5, 0], ["F", "4d", 0, 0.5, 0.25], ["F", "4e", 0, 0, 0.1268]], "relaxed_in": "r²SCAN+U (U = 1.7 eV on Mn)", "starting_structure": "a calculated one from the Alexandria database"}, "ground_state": {"method": "r²SCAN+U", "program": "dft", "energy_above_hull_meV_per_atom": 23}, "notes_on_the_results": {"notes": ["By their coarse meshes of k-points, the list's energies can be several meV off.", "Another structure of this formula, one from Alexandria in space group P-3m1, lies 11 meV per atom below the crystal.", "Spins are opposed in all of the Mn–Mn pairs at 4.20 Å and in none at 5.93 Å. The spins form alternating (110) layers, 3.0 Å apart. The pairs that F bridges at over 140° are Mn–F–Mn at 4.20 Å (180°), all opposed.", "This is the lowest state found from four collinear starts. The list's distances and energies, per Mn, are from rougher runs with fewer k-points, on the structure relaxed from parallel spins. With the full k-points, and relaxed only where that promised a gain, this state lies 27 meV per Mn below parallel spins. Relaxing this order promised next to no gain, so its structure is the one to which the parallel start relaxed."]}}